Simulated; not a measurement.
{"formula": "NaGaSeS", "space_group": "I2_12_12_1", "property": "spin–orbit splittings at the band edges", "method": {"name": "r²SCAN with spin–orbit coupling", "program": "dft", "known_error": "In our tests on 11 semiconductors with no atom heavier than tellurium, r²SCAN's split-off energies were typically 5% under the measured ones (in Carrier and Wei, arXiv:cond-mat/0403409), while its gaps are usually too narrow, and its spin splittings have had only one test against measurement (Sakano et al., arXiv:1205.3005)."}, "notes": ["The bands, and so the gap, were made self-consistent with spin–orbit coupling, with no atom moved.", "Coordinates of k are in the reciprocal axes of the conventional cell.", "The remaining notes are on the crystal's structure and ground state.", "The gap in r²SCAN+rVV10 is typically 20 to 30% too narrow, by our tests."], "structure": {"cell": {"a": 6.406, "b": 6.558, "c": 9.104}, "sites": [["Na", "4c", 0, 0.25, 0.0983], ["Ga", "4c", 0, 0.25, 0.6198], ["Se", "4a", 0.7006, 0, 0.25], ["S", "4b", 0.25, 0.9333, 0]], "relaxed_in": "r²SCAN+rVV10", "starting_structure": "a calculated one from the Open Quantum Materials Database"}, "values": {"r²SCAN_gap_without_the_coupling_eV": 2.84, "r²SCAN_gap_with_the_coupling_eV": 2.82, "valence_top_at": "near k = (0, 0.03, 0)", "conduction_bottom_at": "Γ", "valence_spin_splitting_meV": 8, "valence_spin_splitting_coefficient_α_eV_Å": 0.14, "conduction_spin_splitting_meV": 0, "conduction_spin_splitting_coefficient_α_eV_Å": "under 0.05"}, "ground_state": {"method": "r²SCAN+rVV10", "program": "dft", "energy_above_hull_meV_per_atom": 7, "magnetic_order": "none"}, "notes_on_the_results": {"notes": ["Without the coupling, neither edge is a threefold level that lies clear of the other bands, so no split-off energy is given.", "Spins at the valence edge: the band's two branches lie 7.6 meV apart. The edge lies 0.027 Å⁻¹ from Γ, where time reversal makes them meet, and 1.1 meV higher than the band there. Near Γ they part by 2αk, with a linear coefficient α of 0.14 eV Å along [0 1 0], 0.07 along [1 0 0], and next to nothing at right angles to both. The spins turn the opposite way to k as k goes round the point, in Dresselhaus's pattern. Their component along any one axis makes up at most 79% of their squared length, with each direction of k weighted by its splitting squared. Rashba's pattern makes up 0% of the spins' squared length, with the same weights.", "Spins at the conduction edge: the band's two branches lie within 1 meV of each other. Near Γ they have no splitting that is linear in k, or one with a coefficient under 0.05 eV Å. The fit gives about 0.010, which is too small to be resolved here."]}, "run_times": {"this_property": ["r²SCAN single point, 2 runs (8 atoms): 7 s (48 k-points) and 11 s (192 k-points) on 4 vCPUs (AMD EPYC).", "r²SCAN single point with band energies, 2 runs (8 atoms, 48 k-points): 8 s (bands at 4 k-points) and 22 s (bands at 76 k-points) on 4 vCPUs (Intel Xeon).", "r²SCAN+SOC single point with band energies (8 atoms, 48 k-points, with a search for the band edges over many further k-points): 30 s on 16 vCPUs (AMD EPYC).", "Together these used 11 vCPU-minutes."]}}